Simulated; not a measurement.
{"formula": "Ti4W2Al3C3", "space_group": "C2/c", "property": "orbital make-up of the electronic states", "method": {"name": "r²SCAN, with Löwdin's projections of the states", "program": "our DFT code", "known_error": "In our tests on 61 crystals, our DFT code and VASP agreed within 0.05 eV on a centre and 1 point on a share nine times in ten, but another choice of orbitals often changes a share by 10 to 60% of itself, and typically moves a centre by 0.1 eV, or by 0.3 for an early metal's d and 0.7 for a metal's p."}, "notes": ["Our DFT code projects the states on free atoms' orbitals, made orthogonal by Löwdin's method, and our own script averages over energy, so counts and shares are approximate.", "A shell's centre is the mean energy of the middle 80% of its filled states, over all its element's atoms, and its marks are the means around their 10% and 90% points. Its count includes its share of the bonds, so a formally empty shell has one too.", "Energies are from the Fermi level, and states are counted down to −17 eV. A shell may have gaps between its marks, so its centre is a mean and needn't be a level. Weight in a distant band can pull a mark far out, and the centre too.", "Densities of states are of both spins, and are converged to about 5%, except beside narrow peaks and in dips. Those at the Fermi level are averaged over about 0.1 eV, so beside a steep edge they take in its tail.", "The rest of the states lies in shells that aren't named, such as most elements' outer s, or in no orbital, as between the atoms. Most metals' empty p shells aren't projected on, so their neighbours' counts and shares take in part of that weight.", "These states are calculated without spin–orbit coupling, which would split W 5d."], "values": {"filled_shells": {"Ti 3d": {"electrons_per_atom": 2.9, "centre_eV": -2.58, "lower_mark_eV": -6.7, "upper_mark_eV": -0.5}, "W 5d": {"electrons_per_atom": 4.9, "centre_eV": -3.51, "lower_mark_eV": null, "upper_mark_eV": -0.9}, "Al 3p": {"electrons_per_atom": 2.3, "centre_eV": -3.18, "lower_mark_eV": -7.0, "upper_mark_eV": -1.2}, "C 2p": {"electrons_per_atom": 3.3, "centre_eV": -4.59, "lower_mark_eV": -6.3, "upper_mark_eV": -2.7}}, "states_at_the_fermi_level_per_eV_per_atom": 0.32, "mean_states_per_eV_per_atom_in_ranges_from_the_fermi_level": {"−1.5 to 0 eV": 0.39, "−0.3 to 0 eV": 0.28, "0 to 0.3 eV": 0.38, "0 to 1.5 eV": 0.53}, "shares_at_the_fermi_level_percent": {"Ti 3d": 57, "W 5d": 25, "Al 3p": 9, "C 2p": 4, "the rest": 5}, "states_at_the_fermi_level_per_eV_per_atom_of_its_element": {"Ti 3d": 0.54, "W 5d": 0.47, "Al 3p": 0.11, "C 2p": 0.057}}, "structure": {"cell": {"a": 9.039, "b": 5.225, "c": 13.96, "beta": 102.51}, "sites": [["Ti", "8f", 0.1126, 0.0808, 0.089], ["Ti", "8f", 0.2191, 0.0858, 0.411], ["W", "8f", 0.0578, 0.4141, 0.9163], ["Al", "4e", 0, 0.8975, 0.25], ["Al", "8f", 0.1572, 0.4267, 0.2493], ["C", "4c", 0.25, 0.25, 0], ["C", "8f", 0.0838, 0.2486, 0.5]], "relaxed_in": "r²SCAN", "starting_structure": "a calculated one from the Open Quantum Materials Database"}, "ground_state": {"method": "r²SCAN", "program": "our DFT code", "energy_above_hull_meV_per_atom": 12, "magnetic_order": "none"}, "notes_on_the_results": {"notes": ["Part of W 5d lies far down, among the s bands, which pull its lower mark down to −7.9 eV, so that isn't given as a value.", "Within 1.5 eV of the Fermi level the density of states, per eV and atom and averaged over about 0.1 eV, is highest (0.89) at +1.35 eV. Within 1.5 eV of the Fermi level it is lowest (0.27) at −0.25 eV."]}, "run_times": {"this_property": ["Our DFT code, r²SCAN single point with density of states (24 atoms, 8×8×8 k-mesh, 15×15×15 k-mesh for the density of states): 4.0 min on 16 vCPUs (AMD EPYC)."]}}